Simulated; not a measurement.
{"formula": "GaIrO4", "space_group": "I4_1md", "property": "phonon-limited electrical resistivity", "method": {"name": "An attempt at harmonic phonons and their coupling to each spin's electrons by linear response in PBEsol, without spin–orbit coupling", "program": "dft", "known_error": "It leaves out magnons and disorder of the spins, and in our tests it gave 0.24 to 0.79 times the measured resistivities of seven magnets that are ordered at 300 K, and Fe's current a polarisation of 21%, against 77% measured in a film (arXiv:2412.20531)."}, "notes": ["It's in PBEsol since we don't run r²SCAN's linear response on magnets.", "The remaining notes are on the crystal's structure and ground state.", "Without a U, r²SCAN can turn an insulating oxide or halide with moments into a metal.", "The magnetic orders were compared without spin–orbit coupling, which is strong on Ir, and can change which is lowest.", "r²SCAN can give a metal moments that are too large, or that the real one lacks, and can choose the wrong order."], "caution": "The crystal's structure or ground state is in some doubt; see the notes after the results.", "values": {"resistivity_300K_microohm_cm": null}, "structure": {"cell": {"a": 6.349, "c": 6.137}, "sites": [["Ga", "4a", 0, 0, 0], ["Ir", "4a", 0, 0, 0.4872], ["O", "8b", 0, 0.1948, 0.2429], ["O", "8b", 0, 0.1953, 0.7396]], "relaxed_in": "r²SCAN", "starting_structure": "a calculated one, made by putting other elements into a structure from the Materials Project or the Crystallography Open Database and relaxing it with the learned potential PET-OMat"}, "ground_state": {"method": "r²SCAN", "program": "dft", "energy_above_hull_meV_per_atom": 0, "magnetic_order": "antiferromagnetic"}, "notes_on_the_results": {"notes": ["No value is given. PBEsol loses its moments, so the response would be of another state than the ground state's. Either state may be the real one.", "The remaining notes are on the crystal's structure and ground state.", "Spin–orbit coupling takes the ground state's density of states at the Fermi level from 0.13 to 0.24 per eV per atom.", "By the formula's charges, its Ir has four 5d electrons, and in an octahedron spin–orbit coupling usually leaves such an ion with no moment (J = 0). So the real crystal may well have no moments on Ir, and no order of them. In our tests K₂OsBr₆ and Ba₂YIrO₆ kept their moments even with the coupling, though both are really non-magnetic (Warzanowski et al., doi:10.1103/PhysRevB.108.125120, 2023; and Hammerath et al., arXiv:1707.06027, 2017).", "Spin–orbit coupling takes the ground state's largest spin moment from 0.53 to 0.33 μB."]}, "run_times": {"this_property": ["PBEsol single point, 2 runs (12 atoms): 17 s (72 k-points, spin-polarised) and 20 s (9×9×9 k-mesh) on 4 vCPUs (Intel Xeon).", "PBEsol single point (12 atoms, 9×9×9 k-mesh, spin-polarised): 16 s on 16 vCPUs (Intel Xeon).", "PBEsol relaxation (12 atoms, 7×7×7 k-mesh, 5 steps): 24 s on 4 vCPUs (Intel Xeon).", "Together these used 8.3 vCPU-minutes."]}}